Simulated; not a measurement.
{"formula": "BiTiNbO6", "space_group": "P1", "property": "phonon spectrum", "method": {"name": "harmonic phonons by finite displacements in r²SCAN", "program": "The DFT code for the forces and phonopy 4.13 for the interpolation, with our own scripts for the force constants and sums", "known_error": "In our tests of r²SCAN on insulators without moments, the highest optical frequency at Γ, without any longitudinal shift, was typically 1.3% from the measured one (91 crystals) and the entropy at 298 K 1.2% (62), with nine in ten within about 6 and 4%, but one soft polar mode was 30% too low."}, "notes": ["The force constants are from frozen waves at 8 distinct wavevectors, on a superlattice that is at least 10 Å across.", "The LO–TO splitting is from Born charges and ε∞ found by perturbation theory with r²SCAN.", "The optical frequencies at Γ are without the shift of the longitudinal modes.", "The sums over the modes are given whether or not the crystal survives to each temperature, and leave out anharmonicity and thermal expansion.", "An instability between the calculated wavevectors could be missed, as could a weak one to a uniform strain.", "The Debye temperature is that of a Debye spectrum with the same mean frequency, and can lie far from the usual one, which rests on the sound waves.", "Wavevectors q are in the reciprocal axes of the conventional cell.", "The vibrations are calculated without spin–orbit coupling, which can shift them with such heavy atoms.", "The remaining notes are on the crystal's structure and ground state.", "With spin–orbit coupling a gap in r²SCAN is usually too narrow, so it needn't be nearer the real one than the gap without."], "caution": "Some of these results are doubtful; see the notes after them.", "values": {"has_imaginary_modes": false, "highest_frequency_cm-1": 855, "optical_frequencies_at_gamma_cm-1": [67, 75, 76, 103, 116, 128, 143, 147, 153, 172, 178, 187, 193, 198, 203, 211, 225, 234, 246, 257, 269, 272, 285, 292, 306, 327, 342, 348, 364, 374, 381, 388, 404, 419, 440, 449, 458, 468, 484, 493, 531, 545, 608, 629, 638, 654, 680, 707, 772, 781, 853], "highest_longitudinal_frequency_at_gamma_cm-1": 855, "frequencies_at_zone_boundary_cm-1": {"q = (1/2, 0, 1/2)": [47, 58, 63, 70, 78, 86, 94, 112, 137, 149, 155, 163, 168, 174, 181, 190, 201, 214, 219, 231, 255, 258, 260, 263, 273, 289, 296, 309, 322, 329, 341, 358, 372, 379, 400, 414, 423, 434, 452, 456, 471, 480, 497, 534, 570, 619, 634, 638, 683, 719, 748, 764, 824, 853], "q = (0, 1/2, 0)": [48, 60, 66, 67, 76, 90, 103, 120, 129, 142, 150, 154, 164, 177, 181, 188, 194, 197, 215, 229, 238, 256, 261, 279, 282, 288, 295, 308, 321, 328, 348, 352, 362, 377, 396, 413, 427, 447, 460, 468, 473, 486, 532, 550, 577, 603, 617, 639, 662, 713, 762, 772, 814, 853], "q = (1/2, 1/2, 1/2)": [51, 56, 62, 69, 81, 96, 103, 108, 133, 143, 154, 160, 173, 188, 192, 198, 199, 203, 222, 228, 240, 249, 256, 263, 267, 283, 291, 301, 322, 338, 346, 360, 373, 382, 402, 414, 428, 436, 447, 462, 470, 477, 502, 536, 571, 615, 618, 634, 658, 716, 770, 791, 810, 854], "q = (0, 1/2, 1/2)": [56, 63, 70, 74, 80, 84, 117, 123, 127, 134, 152, 168, 183, 194, 198, 207, 209, 221, 224, 230, 239, 245, 255, 266, 284, 286, 297, 319, 324, 331, 342, 357, 364, 377, 391, 402, 406, 442, 456, 461, 481, 487, 526, 556, 566, 606, 636, 654, 682, 719, 757, 772, 828, 839], "q = (0, 0, 1/2)": [56, 59, 62, 68, 86, 91, 124, 129, 132, 137, 148, 163, 173, 183, 192, 199, 211, 218, 223, 235, 244, 260, 266, 272, 283, 288, 299, 315, 324, 332, 347, 352, 372, 384, 396, 397, 423, 428, 453, 460, 471, 487, 537, 549, 564, 598, 645, 652, 692, 713, 750, 775, 830, 844], "q = (1/2, 0, 0)": [57, 64, 67, 71, 76, 80, 114, 123, 135, 150, 169, 171, 178, 192, 195, 201, 207, 214, 224, 233, 246, 261, 264, 273, 279, 288, 302, 310, 316, 327, 341, 353, 361, 373, 389, 394, 408, 420, 446, 463, 473, 482, 508, 545, 592, 606, 626, 651, 703, 718, 746, 788, 823, 848], "q = (1/2, 1/2, 0)": [58, 59, 67, 76, 82, 88, 122, 128, 141, 144, 167, 171, 176, 187, 198, 202, 210, 215, 217, 225, 239, 259, 265, 269, 282, 287, 299, 307, 310, 329, 336, 359, 366, 370, 384, 403, 409, 428, 447, 461, 479, 492, 507, 544, 572, 584, 628, 644, 696, 733, 760, 781, 824, 841]}, "dispersion_cm-1": {"(ζ, 0, 0)": {"ζ = 0": [0, 0, 0, 69, 75, 78, 103, 123, 128, 143, 147, 153, 172, 179, 189, 193, 203, 207, 224, 229, 239, 254, 264, 271, 284, 291, 298, 311, 330, 346, 350, 366, 381, 385, 390, 412, 420, 442, 452, 468, 476, 484, 500, 540, 606, 620, 635, 653, 677, 699, 762, 781, 812, 855], "ζ = 1/4*": [45, 51, 60, 70, 77, 89, 101, 128, 133, 142, 157, 169, 176, 185, 193, 196, 202, 210, 212, 222, 238, 252, 259, 276, 283, 297, 300, 312, 323, 340, 350, 355, 365, 382, 390, 400, 412, 433, 457, 461, 477, 484, 498, 544, 595, 616, 631, 661, 674, 721, 750, 783, 820, 853], "ζ = 1/2": [57, 64, 67, 71, 76, 80, 114, 123, 135, 150, 169, 171, 178, 192, 195, 201, 207, 214, 224, 233, 246, 261, 264, 273, 279, 288, 302, 310, 316, 327, 341, 353, 361, 373, 389, 394, 408, 420, 446, 463, 473, 482, 508, 545, 592, 606, 626, 651, 703, 718, 746, 788, 823, 848]}, "(0, ζ, 0)": {"ζ = 0": [0, 0, 0, 68, 75, 77, 103, 117, 142, 147, 153, 164, 173, 185, 190, 195, 202, 208, 223, 233, 241, 246, 257, 270, 275, 286, 293, 310, 328, 342, 349, 368, 375, 383, 388, 406, 419, 448, 456, 466, 474, 489, 524, 539, 598, 613, 631, 640, 654, 684, 767, 772, 818, 853], "ζ = 1/4*": [36, 39, 58, 68, 75, 85, 97, 113, 142, 144, 153, 161, 171, 178, 186, 188, 196, 212, 221, 228, 239, 252, 258, 273, 277, 287, 296, 309, 322, 337, 349, 360, 369, 377, 393, 404, 424, 451, 461, 464, 474, 487, 533, 537, 583, 609, 623, 638, 668, 696, 767, 771, 816, 853], "ζ = 1/2": [48, 60, 66, 67, 76, 90, 103, 120, 129, 142, 150, 154, 164, 177, 181, 188, 194, 197, 215, 229, 238, 256, 261, 279, 282, 288, 295, 308, 321, 328, 348, 352, 362, 377, 396, 413, 427, 447, 460, 468, 473, 486, 532, 550, 577, 603, 617, 639, 662, 713, 762, 772, 814, 853]}, "(0, 0, ζ)": {"ζ = 0": [0, 0, 0, 69, 75, 80, 103, 117, 133, 143, 147, 153, 173, 178, 187, 193, 202, 203, 224, 227, 239, 256, 269, 272, 285, 292, 303, 318, 330, 343, 351, 372, 380, 383, 388, 407, 432, 440, 451, 466, 479, 492, 529, 543, 577, 629, 632, 653, 680, 686, 769, 777, 798, 854], "ζ = 1/4*": [36, 40, 58, 68, 75, 96, 104, 118, 130, 140, 146, 169, 175, 183, 190, 197, 206, 211, 217, 224, 239, 252, 268, 278, 286, 291, 304, 316, 323, 333, 353, 364, 374, 385, 393, 407, 422, 435, 452, 462, 474, 491, 531, 546, 570, 611, 634, 659, 683, 707, 754, 776, 815, 851], "ζ = 1/2": [56, 59, 62, 68, 86, 91, 124, 129, 132, 137, 148, 163, 173, 183, 192, 199, 211, 218, 223, 235, 244, 260, 266, 272, 283, 288, 299, 315, 324, 332, 347, 352, 372, 384, 396, 397, 423, 428, 453, 460, 471, 487, 537, 549, 564, 598, 645, 652, 692, 713, 750, 775, 830, 844]}}, "density_of_states": {"bin_width_cm-1": 50, "percent_of_modes": [1, 10, 7, 11, 10, 9, 8, 8, 5, 8, 3, 3, 4, 3, 2, 3, 3, 1]}, "mean_frequency_cm-1": 348, "mean_frequency_by_element_cm-1": {"Bi": 92, "Ti": 318, "Nb": 257, "O": 411}, "debye_temperature_of_the_mean_frequency_K": 667, "widest_gap_cm-1": 9, "branch_groups": [{"branches": 53, "range_cm-1": [0, 830], "kinetic_energy_percent": {"O": 66, "Bi": 11, "Nb": 11, "Ti": 11}}, {"branches": 1, "range_cm-1": [839, 855], "kinetic_energy_percent": {"O": 96}}], "zero_point_energy_meV_per_atom": 64.7, "vibrational_free_energy_meV_per_atom": {"50 K": 64, "100 K": 62, "200 K": 52, "298 K": 34, "600 K": -57, "1000 K": -234}, "vibrational_entropy_J_per_K_mol_atoms": {"50 K": 1.8, "100 K": 5.8, "200 K": 14.1, "298 K": 21.1, "600 K": 36.1, "1000 K": 48.2}, "isochoric_heat_capacity_J_per_K_mol_atoms": {"50 K": 3.4, "100 K": 8.5, "200 K": 15.6, "298 K": 19.3, "600 K": 23.1, "1000 K": 24.3}, "isochoric_specific_heat_at_298_K_J_per_g_K": 0.389, "mean_on_site_force_constant_N_per_m": {"Bi": 167, "Ti": 361, "Nb": 519, "O": 199}, "rms_displacement_along_one_axis_at_298_K_Å": null, "rms_displacement_along_one_axis_at_0_K_Å": null, "rms_displacement_by_axis_at_298_K_Å": null}, "structure": {"cell": {"a": 5.286, "b": 6.944, "c": 7.569, "alpha": 67.96, "beta": 69.97, "gamma": 81.75}, "sites": [["Bi", "1a", 0, 0, 0], ["Bi", "1a", 0.4645, 0.9902, 0.5027], ["Ti", "1a", 0.0103, 0.3565, 0.2367], ["Ti", "1a", 0.5243, 0.3655, 0.7208], ["Nb", "1a", 0.4336, 0.5996, 0.2819], ["Nb", "1a", 0.9295, 0.5887, 0.7968], ["O", "1a", 0.0111, 0.849, 0.7804], ["O", "1a", 0.1565, 0.6586, 0.1667], ["O", "1a", 0.1975, 0.3765, 0.9472], ["O", "1a", 0.2458, 0.5778, 0.5661], ["O", "1a", 0.2853, 0.2934, 0.3489], ["O", "1a", 0.4188, 0.1124, 0.739], ["O", "1a", 0.5664, 0.8641, 0.188], ["O", "1a", 0.6477, 0.6586, 0.6898], ["O", "1a", 0.7082, 0.4281, 0.4384], ["O", "1a", 0.7355, 0.5167, 0.0835], ["O", "1a", 0.7966, 0.2865, 0.8293], ["O", "1a", 0.8782, 0.0978, 0.3176]], "relaxed_in": "r²SCAN", "starting_structure": "a calculated one from the Materials Project"}, "ground_state": {"method": "r²SCAN", "program": "dft", "energy_above_hull_meV_per_atom": 10, "magnetic_order": "none"}, "notes_on_the_results": {"notes": ["No mode is imaginary at the wavevectors that were calculated. Between them the interpolation dips to 18i cm⁻¹ in a few modes, which is probably its own error. Calculated directly at q = (1/6, 0, 1/6), where it gave 17i, the lowest mode is 28 cm⁻¹.", "The zone's boundary is listed only where a wave doubles the cell. The softest mode there has 91% of its kinetic energy on Bi. Bi moves furthest.", "The displacements are unsettled and may be far off, and the sums at 50 to 200 K are less sure than the rest, since they rest on the longest waves, which the interpolation makes too soft.", "The dispersion's lines are in the reciprocal axes of the conventional cell, and run from Γ up to the wave that doubles the primitive cell. A point with * is interpolated, which is least sure for the lowest branches, and can make a real mode imaginary. At ζ = 0 the longitudinal modes have their shift for that direction. Here the interpolation may well make the lowest modes too soft.", "The remaining notes are on the crystal's structure and ground state.", "Without spin–orbit coupling, a wide gap in r²SCAN of an oxide of Bi is typically within about 10% of the measured edge of absorption."]}, "run_times": {"this_property": ["r²SCAN single point, 542 runs: from 10 s (18 atoms, 96 k-points) to 6.5 min (108 atoms, 16 k-points) on 16 vCPUs, summing to 7.8 h.", "r²SCAN DFPT permittivity and Born charges with their ground state (18 atoms, 72 k-points, further k-points of its own for the field's response): 4 s on one H100 GPU.", "phonopy, phonon spectrum and thermal properties from given force constants (18 atoms): 11 s on 4 vCPUs (AMD EPYC).", "phonopy, phonon density of states from given force constants (18 atoms): 3 s on 4 vCPUs (AMD EPYC).", "phonopy, phonon dispersion from given force constants (18 atoms): 2 s on 4 vCPUs (AMD EPYC).", "Together these used 125 vCPU-hours and 4 s of an H100."]}}